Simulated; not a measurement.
{"formula": "Ti5Si3", "space_group": "P6_3/mcm", "property": "the elastic constants, and the bulk, shear and Young's moduli", "method": {"name": "small strains, starting from the crystal as relaxed in r²SCAN+D3", "program": "our DFT code", "run_in": "r²SCAN+D3", "as_run": ["Our DFT code strained the relaxed crystal, in r²SCAN+D3."], "in_general": "The cell is strained slightly along each independent direction, its atoms are relaxed, and the elastic constants are read from the stresses, in the ground state's own method and magnetic order. The moduli are Hill's means for a dense polycrystal at 0 K. They say how a perfect crystal gives at first, and nothing of when it yields or breaks. Our DFT code, VASP or ABINIT gives the forces and stresses, and our own scripts fit the constants to them. Outside our DFT code they also relax the atoms, and they correct VASP's stress for its cutoff."}, "notes": ["Our DFT code strained the relaxed crystal, in r²SCAN+D3."], "structure": {"cell": {"a": 7.403, "c": 5.069}, "sites": [["Ti", "4d", "1/3", "2/3", 0], ["Ti", "6g", 0.2494, 0, 0.25], ["Si", "6g", 0.6076, 0, 0.25]], "relaxed_in": "r²SCAN+D3", "starting_structure": "a measured one from the Crystallography Open Database"}, "values": {"bulk_modulus_in_GPa": 154, "shear_modulus_in_GPa": 107, "Young's_modulus_in_GPa": 262}, "notes_on_the_results": {"notes": ["Elastic constants in GPa (atoms relaxed under strains of about 2%, x along a and y in the plane of a and b): C₁₁ = 314, C₁₂ = 121, C₁₃ = 56.7, C₃₃ = 298, C₄₄ = 107.", "A polycrystal, by Hill's mean: bulk modulus 154 GPa, shear modulus 107 GPa, Young's modulus 262 GPa, Poisson's ratio 0.22."]}, "run_times": {"this_calculation": ["Our DFT code, r²SCAN+D3 relaxation in a fixed cell for the elastic constants, 4 runs (16 atoms, 1,134 k-points): from 45 s (4 steps) to 2.0 min (5 steps) on 16 vCPUs (AMD EPYC), summing to 5.5 min."]}}